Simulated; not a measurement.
{"formula": "Zr9Co7In14", "space_group": "Fm-3m", "property": "surface energy and work function", "of": {"face": "(1 1 0)", "termination": "2 Zr, with 2 Co at 0.18 Å beneath it as cut"}, "method": {"name": "r²SCAN on a slab", "program": "dft"}, "notes": ["The cut parts a slightly buckled plane of atoms, and a face that ends in the whole plane can have very different values.", "The cut breaks 24.1 Zr–In (2.97 to 3.27 Å), 16.0 In–In (2.98 to 3.64 Å) and 9.6 Co–In (2.67 Å) bonds per nm², for the two new faces together.", "The slab is bare and stoichiometric. A learned potential (PET-OMat) chose its cut and starting positions, from which r²SCAN relaxed it.", "The remaining notes are on the crystal's structure and ground state.", "r²SCAN puts the magnetic metals Cr, Fe and Co too low in energy beside many of their compounds, so one that has been made can seem unstable, most of all where that element is among its competing phases.", "r²SCAN can give a metal moments that are too large, or that the real one lacks, and can choose the wrong order."], "caution": "Some of these results are doubtful; see the notes after them.", "values": {"surface_energy_J_per_m2": null, "work_function_eV": null}, "structure": {"cell": {"a": 13.278}, "sites": [["Zr", "4a", 0, 0, 0], ["Zr", "32f", 0.3789, 0.3789, 0.3789], ["Co", "4b", 0.5, 0.5, 0.5], ["Co", "24e", 0.2776, 0, 0], ["In", "8c", 0.25, 0.25, 0.25], ["In", "48h", 0, 0.1707, 0.1707]], "relaxed_in": "r²SCAN", "starting_structure": "a calculated one from the Materials Project", "slab": {"atoms": 90, "thickness_A": 14.1, "surface_cell": {"a": 9.39, "b": 13.28, "gamma": 90.0}}}, "ground_state": {"method": "r²SCAN", "program": "dft", "energy_above_hull_meV_per_atom": 17, "magnetic_order": "ferromagnetic"}, "notes_on_the_results": {"notes": ["The slab, or the cell that it's set against, may not have kept the crystal's state of spins and orbitals. So its figures are unreliable, and none is given as a value."], "on_the_method": {"known_error": "None applies, since it gives no value."}}, "run_times": {"this_property": ["The learned potential PET-OMat, first guess at the structure, which DFT may not use (30 atoms): 10 s on 4 vCPUs (AMD EPYC).", "The learned potential PET-OMat, screening and relaxations of candidate slabs, 3 runs (at most 96 atoms): from 44 s (1 face) to 2.2 min (4 faces) on 16 vCPUs, summing to 4.0 min.", "r²SCAN relaxation in a fixed cell, 4 runs (spin-polarised, cell with vacuum): from 2.4 min (60 atoms, 16 k-points, 6 steps) to 4.8 min (60 atoms, 16 k-points, 10 steps) on 16 vCPUs, summing to 16 min.", "r²SCAN single point, 5 runs (spin-polarised): from 2.8 min (30 atoms, 324 k-points) to 6.3 min (90 atoms, 30 k-points, cell with vacuum) on 16 vCPUs, summing to 22 min.", "r²SCAN single point, 2 runs (spin-polarised): 14 s (60 atoms, 36 k-points, cell with vacuum) and 15 s (30 atoms, 420 k-points) on one H100 GPU.", "Together these used 11 vCPU-hours and 29 s of an H100.", "These runs were for 4 cuts of its faces together."]}}